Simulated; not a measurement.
{"formula": "CdAlBiTe", "space_group": "R3m", "property": "vacancy", "of": {"defect": "Te vacancy", "charge": 0}, "method": {"name": "r²SCAN+rVV10 supercell, relaxed in a fixed cell", "program": "dft", "known_error": "In 25 pure metals the vacancy's energy was 0.3 eV from the measured one on average and up to 1.1 eV off, and five vacancies other than O's in compounds with a gap were 0.2 to 1.1 eV too low; no alloy or metallic compound was checked, and of magnetic compounds only two oxides, whose O vacancies were 0.3 and 0.9 eV too high."}, "notes": ["It is in a supercell of 64 atoms that repeats every 12.8 Å.", "In the compound the chemical potential of Te is at most its element's, and wherever it is lower, the vacancy costs less by as much.", "Only the neutral defect was calculated, though in a crystal with a gap a charged one may cost less.", "The values leave out spin–orbit coupling.", "The remaining notes are on the crystal's structure and ground state.", "Without spin–orbit coupling, the gap in r²SCAN+rVV10 of a compound of Pb, Bi or Po can be far wider than the real one, as it is in PbTe and Bi₂Te₃.", "With spin–orbit coupling a gap in r²SCAN+rVV10 is usually too narrow, so it needn't be nearer the real one than the gap without."], "structure": {"cell": {"a": 4.523, "c": 22.387}, "sites": [["Cd", "3a", 0, 0, 0], ["Al", "3a", 0, 0, 0.4989], ["Bi", "3a", 0, 0, 0.1271], ["Te", "3a", 0, 0, 0.6175]], "relaxed_in": "r²SCAN+rVV10", "starting_structure": "a calculated one, made by putting other elements into a structure from the Materials Project or the Crystallography Open Database and relaxing it with the learned potential PET-OMat"}, "values": {"formation_energy_with_its_atom_put_in_its_element_eV": 2.7, "element_as": "trigonal Te (space group P3_121)", "change_of_net_moment_muB": 0.0}, "ground_state": {"method": "r²SCAN+rVV10", "program": "dft", "energy_above_hull_meV_per_atom": 12, "magnetic_order": "none"}, "notes_on_the_results": {"notes": ["With no atom moved, it would take 3.53 eV in a run without spin, and perhaps far less with spin. The energy with no atom moved is rough, since it adds the gain by relaxing as found on the relaxation's coarser k-points. In the unrelaxed cell, electrons or holes crowd the bands, for which our own rough estimate has taken 0.27 eV off. Without such corrections, relaxing gains 1.09 eV.", "Relaxing moves the nearest atoms: 1 Al by 0.41 Å outwards; 3 Cd by 0.81 Å inwards. The distances that shorten by 0.4 Å or more, to under 3.6 Å, are 3 Cd–Cd from 4.52 to 3.08 Å.", "The crystal's gap in r²SCAN+rVV10 is 0.44 eV, and the vacancy leaves no level deep in it, and no free electrons or holes. Its filled levels lie in the valence band or near it, so any electrons that it frees lie that low, which doesn't rule out a deep donor.", "The final run's finer k-points raised the vacancy's energy by 0.09 eV, which is included. A learned potential (PET-OMat) gave DFT its first guess. It also pushed the atoms around this vacancy to look for other minima, and the lowest that it reached in that way led DFT to the same energy as another starting structure. From the undistorted crystal, DFT reached the same energy."]}, "run_times": {"this_property": ["The learned potential PET-OMat, relaxations of a supercell with a vacancy (63 atoms, 1 defect position): 40 s on 16 vCPUs (AMD EPYC).", "r²SCAN+rVV10 relaxation in a fixed cell, 2 runs (63 atoms, 4 k-points): 5 s (9 steps) and 8 s (14 steps) on one H100 GPU.", "r²SCAN+rVV10 relaxation in a fixed cell, 2 runs (4 k-points): 2.6 min (63 atoms, 11 steps) and 2.8 min (64 atoms, 5 steps) on 4 vCPUs (Intel Xeon).", "r²SCAN+rVV10 single point (63 atoms, 4 k-points, spin-polarised): 1.9 min on 16 vCPUs (Intel Xeon).", "r²SCAN+rVV10 single point, 9 runs: from 3 s (4 atoms, 64 k-points) to 4.7 min (63 atoms, 4 k-points, spin-polarised) on 4 vCPUs, summing to 19 min.", "Together these used 2.3 vCPU-hours and 13 s of an H100.", "Its runs, timed or not, include those on the perfect crystal, but not any shared ones behind its element's energy."]}}